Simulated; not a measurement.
{"formula": "InAlO3", "space_group": "P6_3/mmc", "property": "point defect", "of": {"defect": "Al vacancy"}, "method": {"name": "HSE06 supercell at one k-point, with the atoms held where r²SCAN left them after a search in PBEsol, and corrected for its size", "program": "VASP 6.6.1, with our DFT code for the band gap and the permittivities, and pydefect 0.10.1 for the correction", "known_error": "This sort of defect wasn't checked systematically, but donors' levels deeper than 0.1 eV were 0.3 eV from measured ones on average, and anion vacancies' 0.5 eV; it binds localised holes less deeply than our study in r²SCAN, by up to 2 eV in the widest gaps."}, "notes": ["Charges from +3 to −3 were calculated, in a supercell of 90 atoms whose images lie 9.8 Å apart. There, at one mean-value k-point, away from Γ, VASP relaxed 51 defect structures with PBEsol, and then, with r²SCAN, the best at each charge that the defect held. A relaxation stops, often at its first step in the second functional, once it is predicted to gain under 4 meV more in the first or 8 meV in the second, and that gain is counted. One that runs out of steps may have up to 50 meV left. The size correction (after Kumagai and Oba) uses a static permittivity of 8.9 to 11.7 by axis.", "The remaining notes are on the crystal's structure and ground state.", "The gap in r²SCAN is typically 20 to 30% too narrow, by our tests."], "caution": "Some of these results are doubtful; see the notes after them.", "values": {"stable_charges": null, "transition_levels": null}, "structure": {"cell": {"a": 3.251, "c": 11.871}, "sites": [["In", "2a", 0, 0, 0], ["Al", "2c", "1/3", "2/3", 0.25], ["O", "2b", 0, 0, 0.25], ["O", "4f", "1/3", "2/3", 0.0917]], "relaxed_in": "r²SCAN", "starting_structure": "a calculated one from the Materials Project"}, "ground_state": {"method": "r²SCAN", "program": "our DFT code", "energy_above_hull_meV_per_atom": 32, "magnetic_order": "none"}, "notes_on_the_results": {"notes": ["VASP then ran HSE06 on seven of the defect's structures and on the perfect cell, with the atoms held. Those are the states that were stable in r²SCAN or might become so, and the hybrid hasn't tested any other charge. The valence-band top is the perfect cell's highest level, moved by r²SCAN's step from its k-point to the true top, and the gap of 4.1 eV is HSE06's by our DFT code.", "Its levels in HSE06 aren't settled, since not every run finished soundly.", "Counting from the valence-band top, the study from r²SCAN's energies, in the same gap, has (+2/0) at 0.62 eV; (0/−2) unsettled at 1.66 eV; (−2/−3) at 2.71 eV. That study's energy at a charge of −2 isn't plain r²SCAN's, whose self-interaction tends to spread a carrier. The trapped hole's energy is taken from its orbital, as calculated in the same structure without that carrier.", "These further numbers aren't settled. By HSE06's own states, at +2, +1, 0, −2 and −3, (+2/+1) lies 0.55 eV above the valence-band top, (+1/0) lies 0.67 eV above the valence-band top, (0/−2) lies 1.66 eV above the valence-band top and (−2/−3) lies 1.82 eV below the conduction-band bottom.", "The remaining notes are on the crystal's structure and ground state.", "An estimate puts this formula's other structure higher. It rests on a stored DFT result in our DFT code's r²SCAN+rVV10, shifted by a fit to the scale of our DFT code's r²SCAN. Only the shift depends on a structure that a learned potential relaxed."]}, "run_times": {"this_property": ["Our DFT code, r²SCAN single point (10 atoms, 98 k-points): 3 s on 4 vCPUs (AMD EPYC 9R45).", "Our DFT code, HSE06 single point with band energies (10 atoms, 72 k-points, bands at 1 k-point): 7 s on 16 vCPUs (AMD EPYC).", "Our DFT code, r²SCAN single point with band energies (10 atoms, 243 k-points, bands at 4 k-points): 6 s on 4 vCPUs (AMD EPYC 7R13).", "Our DFT code, r²SCAN DFPT Γ-point phonons, permittivity and Born charges with their ground state (10 atoms, 98 k-points, further k-points of its own for the field's response): 20 s on 4 vCPUs (AMD EPYC 9R45).", "pydefect, finite-size charge corrections, 69 runs: 2 to 4 s each on 4 vCPUs, summing to 2.9 min.", "Its runs, timed or not, include those on the perfect crystal, and the semilocal search for the defect's structures."]}}